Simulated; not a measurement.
{"formula": "Y2AuB2", "space_group": "Cmmm", "property": "magnetic ground state among collinear orders", "method": {"name": "r²SCAN", "program": "dft", "known_error": "On metals with no moment on V to Ni or in an f shell in our tests, it told rightly whether a magnet has a net moment or is an antiferromagnet in 4 of 7, gave moments to 7 of 18 that have no magnetic order, and made weak magnets' moments several times too large. Its competing phases and elements may have used any of our builds. Put on one zero, their energies agreed within 0.13 meV per atom in nine of ten, but about one magnetic run in fifty ended in another state."}, "notes": ["The moments are spins alone, and a site's is that within a sphere whose radius is about 0.4 of its atom's shortest bond.", "The values with spin–orbit coupling rest on a further run, with no atom moved and the spins started along c. All the others leave it out."], "caution": "Some of these results are doubtful; see the notes after them.", "structure": {"cell": {"a": 3.206, "b": 14.534, "c": 3.616}, "sites": [["Y", "4i", 0, 0.1362, 0], ["Au", "2c", 0.5, 0, 0.5], ["B", "4j", 0, 0.2691, 0.5]], "relaxed_in": "r²SCAN", "starting_structure": "a calculated one from the Open Quantum Materials Database"}, "values": {"magnetic_order": "ferromagnetic", "kind_of_order_is_decided_in_this_method": false, "net_moment_μB_per_formula_unit": 0.27, "magnetisation_T": 0.037, "site_moments_μB": {"Y": 0.04}, "spin_polarisation_at_fermi_level_percent": -2, "with_spin_orbit": {"net_spin_moment_μB_per_formula_unit": 0.42}, "without_it_on_the_same_k_points": {"net_spin_moment_μB_per_formula_unit": 0.5}}, "ground_state": {"method": "r²SCAN", "program": "dft", "energy_above_hull_meV_per_atom": 102}, "notes_on_the_results": {"notes": ["The polarisation is averaged over about 0.1 eV, and is negative since it favours the minority spin.", "The magnetic order is undecided, since the lowest states are too close to rank with confidence. The values are for one of them. DFT often gives a metal weak moments that the real one lacks, so this one's may not be real.", "No state is clearly lower than this one, of those found from eight collinear starts. With the two compared states relaxed and with the full k-points, the best other state, which has no moments, lies 0.6 meV per Y higher. One rougher run, whose opposed spins are slight within the atomic spheres, ended 1.3 meV per Y below parallel spins, and isn't counted among the other states.", "Its states at the Fermi level have no value with spin–orbit coupling, since the ground state and the further runs with it and without it don't all have the same net moment, which may or may not be the coupling's doing."]}}